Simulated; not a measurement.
{"formula": "Sr2CoPdO6", "space_group": "P-1", "property": "band gap", "method": {"name": "HSE06, without phonons or spin–orbit coupling", "program": "dft", "known_error": "In our tests on 44 magnetic insulators of 3d metals, HSE06 missed the measured gap, mostly an edge of absorption, by 0.7 eV on average, and was usually too wide."}, "notes": ["Whether the gap is direct is judged in the zone of the magnetic cell, which is twice as large as the crystal's primitive cell and folds its bands.", "The remaining notes are on the crystal's structure and ground state.", "r²SCAN+U can choose the wrong magnetic order, or give one to a crystal that really has none."], "caution": "Some of these results are doubtful; see the notes after them.", "structure": {"cell": {"a": 5.457, "b": 5.6, "c": 5.49, "alpha": 59.4, "beta": 61.52, "gamma": 60.46}, "sites": [["Sr", "2i", 0.2528, 0.2464, 0.2492], ["Co", "1a", 0, 0, 0], ["Pd", "1h", 0.5, 0.5, 0.5], ["O", "2i", 0.1952, 0.3068, 0.7404], ["O", "2i", 0.2758, 0.7743, 0.7208], ["O", "2i", 0.2769, 0.7913, 0.2072]], "relaxed_in": "r²SCAN+U (U = 2.3 eV on Co)", "starting_structure": "a calculated one from the Alexandria database"}, "values": {"band_gap_eV": 1.23, "gap_type": "indirect", "least_direct_gap_eV": 1.33, "sizes_of_the_largest_moments_within_atomic_spheres_μB": {"Co": 3.17, "O": 0.23}}, "ground_state": {"method": "r²SCAN+U", "program": "dft", "energy_above_hull_meV_per_atom": 71, "band_gap_eV": 0.0, "magnetic_order": "antiferromagnetic"}, "notes_on_the_results": {"notes": ["HSE06 can hold up moments and open a false gap in a compound of a 4d or 5d metal that is really a metal, as many ruthenates and molybdates are.", "The structure was relaxed as a metal's, since r²SCAN+U leaves it no gap.", "The remaining notes are on the crystal's structure and ground state.", "The crystal comes out as a metal with its U, which suits insulators: a U favours moments, and an order of charges or orbitals that would open a gap can be missed."]}, "run_times": {"this_property": ["HSE06 single point with band energies, 2 runs (20 atoms, 75 k-points, spin-polarised): 1.7 min (bands at 7 k-points) and 1.8 min (bands at 14 k-points) on 16 vCPUs (AMD EPYC)."]}}